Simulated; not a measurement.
{"formula": "Cs2Ag2TiTe4", "space_group": "C222", "property": "Bader charges", "method": {"name": "r²SCAN+rVV10, with Bader's analysis of the density", "program": "our DFT code", "known_error": "In our tests on over 100 crystals, our DFT code's and VASP's mean charges of an element differed by 0.01 e in the median, and by about 0.3 e at most, in perchlorates, where our DFT code's match a calculation with all the electrons."}, "notes": ["A Bader charge is not an oxidation state: in a salt it's usually smaller, and in an alloy it also counts how the atoms share the space.", "Our own script averages the atoms' charges, and gives any maximum of the density on a bond between two like atoms of a non-metal or metalloid to those atoms.", "The values leave out spin–orbit coupling.", "The remaining notes are on the crystal's structure and ground state.", "r²SCAN+rVV10 puts Cu's and Ag's filled d levels too high, so such a compound's gap is typically 0.6 to 1.1 eV too narrow, and can close."], "structure": {"cell": {"a": 6.501, "b": 15.017, "c": 6.483}, "sites": [["Cs", "4k", 0.25, 0.25, 0.2655], ["Ag", "2a", 0, 0, 0], ["Ag", "2c", 0.5, 0, 0.5], ["Ti", "2b", 0, 0.5, 0], ["Te", "8l", 0.2324, 0.3955, 0.7692]], "relaxed_in": "r²SCAN+rVV10", "starting_structure": "a calculated one, made by putting other elements into a structure from the Materials Project or the Crystallography Open Database and relaxing it with the learned potential PET-OMat"}, "values": {"mean_charges_e": {"Cs": 0.78, "Ag": 0.06, "Ti": 1.48, "Te": -0.79}, "mean_basin_volumes_Å3": {"Cs": 38.5, "Ag": 24.4, "Ti": 12.2, "Te": 44.6}}, "ground_state": {"method": "r²SCAN+rVV10", "program": "our DFT code", "energy_above_hull_meV_per_atom": 0, "magnetic_order": "none"}, "run_times": {"this_property": ["Our DFT code, r²SCAN+rVV10 single point with Bader charges (9 atoms, 128 k-points): 29 s on 4 vCPUs (AMD EPYC)."]}}